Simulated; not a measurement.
{"formula": "Mn2FeCr3O8", "space_group": "R-3m", "property": "refractive index and optical absorption", "method": {"name": "r²SCAN+U by independent particles, moved to HSE06's gap, without excitons, local fields, phonons or spin–orbit coupling", "program": "dft", "known_error": "We have no test on magnets, and in our tests on 54 other crystals with direct gaps over 1.2 eV, it missed the refractive index measured below the gap by 3% on average."}, "notes": ["In a magnet one shift for all transitions is crude, and those within an ion's own shell, which colour many such crystals, are missing. Its magnetic order, with its orbitals, has less symmetry than the given structure, and so adds to any difference between polarisations. Domains, or warmth, would average that part out.", "The onsets share the error of HSE06's gap. In our tests on 44 magnetic insulators of 3d metals, HSE06 missed the measured gap, mostly an edge of absorption, by 0.7 eV on average, and was usually too wide.", "The remaining notes are on the crystal's structure and ground state.", "In our tests on oxides, the gap in r²SCAN with a U missed measured ones by 0.5 eV on average, and was about as often too wide as too narrow.", "r²SCAN+U can choose the wrong magnetic order, or give one to a crystal that really has none."], "caution": "Some of these results are doubtful; see the notes after them.", "structure": {"cell": {"a": 5.985, "c": 14.698}, "sites": [["Mn", "6c", 0, 0, 0.376], ["Fe", "3a", 0, 0, 0], ["Cr", "9d", 0.5, 0, 0.5], ["O", "6c", 0, 0, 0.2364], ["O", "18h", 0.1497, 0.8503, 0.0891]], "relaxed_in": "r²SCAN+U (U = 1.7 eV on Mn, 2.5 eV on Fe and 1 eV on Cr)", "starting_structure": "a calculated one from the Materials Project"}, "values": {"refractive_index_at_long_wavelengths": 2.16, "electronic_permittivity": 4.67, "refractive_index_at_589_nm": 2.25, "refractive_index_at_589_nm_by_polarisation": {"across c": 2.27, "along c": 2.22}, "birefringence_at_long_wavelengths": 0.03, "birefringence_at_589_nm": 0.045, "abbe_number": 15, "onset_of_direct_absorption_at_1_per_μm_eV": 3.05, "onset_above_band_gap_eV": 0.01, "onset_of_direct_absorption_at_10_per_μm_eV": 3.25, "direct_absorption_at_589_nm_per_μm": 0, "efficiency_of_an_ideal_solar_cell_0.5_μm_thick_by_direct_absorption_percent": 3.9}, "ground_state": {"method": "r²SCAN+U", "program": "dft", "energy_above_hull_meV_per_atom": 3, "magnetic_order": "antiferromagnetic"}, "notes_on_the_results": {"notes": ["Every transition is moved up by 0.91 eV, which makes the least direct gap 3.05 eV, as in HSE06. That is also its band gap.", "The transition across r²SCAN+U's least direct gap is weak: its Kane energy 2|p|²/m is 0.14 eV, as a mean over polarisations (0.22 across c and 0.00 along c). No transition at that point up to 3.0 eV higher has a mean Kane energy of 1 eV.", "Some polarisation reaches 1 per μm at 3.05 eV, and at 3.17 eV all of them do, a spread of 0.12 eV. By axis, it is first reached at 3.05 eV across c and 3.16 eV along c.", "Up to 10 eV, the mean ε₂, smoothed by 0.1 eV, has peaks of 1.2 at 3.3 eV, 5.6 at 7.1 eV and 5.7 at 8.1 eV.", "Sunlight (AM1.5G) offers 1.6 mA/cm² above the band gap of 3.05 eV, of which a film 500 nm thick on a mirror, with no reflection at its front, absorbs 1.5. With only the radiative loss of a perfect absorber with that gap, a film's efficiency would be 3.9%.", "The order of its spins splits polarisations that the given structure makes alike, so the spread of the onsets is unsure, and the birefringence may owe something to that order.", "The remaining notes are on the crystal's structure and ground state.", "In rougher runs, whose k-points may differ, another magnetic order lies only 2.1 meV per Mn or Fe or Cr atom above the one that is given, and has a gap in r²SCAN+U that is about 0.3 eV narrower.", "In its magnetic order, a distortion strains the crystal by up to 0.4% and shifts atoms by up to 0.02 Å, which is averaged out in the structure that is given."]}, "run_times": {"this_property": ["HSE06 single point with band energies (28 atoms, 24 k-points, bands at 5 k-points, spin-polarised): 87 s on 16 vCPUs (AMD EPYC).", "r²SCAN+U single point with independent-particle optics, 2 runs (28 atoms, 108 k-points, spin-polarised): 1.8 min (1 k-point for the optics, 98 empty bands) and 41 min (132 empty bands, k·p interpolation between the k-points) on 16 vCPUs (AMD EPYC).", "Together these used 12 vCPU-hours."]}}